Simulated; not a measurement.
{"formula": "TaNi12Ge3", "space_group": "P4/mmm", "property": "orbital make-up of the electronic states", "method": {"name": "r²SCAN, with Löwdin's projections of the states", "program": "our DFT code", "known_error": "In our tests on 61 crystals, our DFT code and VASP agreed within 0.05 eV on a centre and 1 point on a share nine times in ten, but another choice of orbitals often changes a share by 10 to 60% of itself, and typically moves a centre by 0.1 eV, or by 0.3 for an early metal's d and 0.7 for a metal's p."}, "notes": ["Our DFT code projects the states on free atoms' orbitals, made orthogonal by Löwdin's method, and our own script averages over energy, so counts and shares are approximate.", "A shell's centre is the mean energy of the middle 80% of its filled states, over all its element's atoms, and its marks are the means around their 10% and 90% points. Its count includes its share of the bonds, so a formally empty shell has one too.", "Energies are from the Fermi level, and states are counted down to −12 eV, or −17 for Ta 5d, Ge 4s and Ge 4p. A shell may have gaps between its marks, so its centre is a mean and needn't be a level. Weight in a distant band can pull a mark far out, and the centre too.", "Densities of states are of both spins, and are converged to about 5%, except beside narrow peaks and in dips. Those at the Fermi level are averaged over about 0.1 eV, so beside a steep edge they take in its tail.", "The rest of the states lies in shells that aren't named, such as most elements' outer s, or in no orbital, as between the atoms. Most metals' empty p shells aren't projected on, so their neighbours' counts and shares take in part of that weight.", "These states are calculated without spin–orbit coupling, which would split Ta 5d."], "values": {"filled_shells": {"Ta 5d": {"electrons_per_atom": 4.1, "centre_eV": -3.98, "lower_mark_eV": -5.8, "upper_mark_eV": -1.8}, "Ni 3d": {"electrons_per_atom": 8.9, "centre_eV": -2.28, "lower_mark_eV": -4.3, "upper_mark_eV": -0.9}, "Ge 4s": {"electrons_per_atom": 1.5, "centre_eV": -10.03, "lower_mark_eV": -11.9, "upper_mark_eV": -3.9}, "Ge 4p": {"electrons_per_atom": 3.1, "centre_eV": -5.1, "lower_mark_eV": -7.5, "upper_mark_eV": -2.3}}, "states_at_the_fermi_level_per_eV_per_atom": 0.22, "mean_states_per_eV_per_atom_in_ranges_from_the_fermi_level": {"−1.5 to 0 eV": 1.45, "−0.3 to 0 eV": 0.3, "0 to 0.3 eV": 0.36, "0 to 1.5 eV": 0.57}, "shares_at_the_fermi_level_percent": {"Ni 3d": 77, "Ge 4p": 16, "Ta 5d": 3, "the rest": 5}, "states_at_the_fermi_level_per_eV_per_atom_of_its_element": {"Ta 5d": 0.097, "Ni 3d": 0.22, "Ge 4s": 0.003, "Ge 4p": 0.18}}, "structure": {"cell": {"a": 3.566, "c": 14.188}, "sites": [["Ta", "1a", 0, 0, 0], ["Ni", "1c", 0.5, 0.5, 0], ["Ni", "1d", 0.5, 0.5, 0.5], ["Ni", "2h", 0.5, 0.5, 0.2524], ["Ni", "4i", 0, 0.5, 0.1283], ["Ni", "4i", 0, 0.5, 0.3763], ["Ge", "1b", 0, 0, 0.5], ["Ge", "2g", 0, 0, 0.2558]], "relaxed_in": "r²SCAN", "starting_structure": "a calculated one from the Alexandria database"}, "ground_state": {"method": "r²SCAN", "program": "our DFT code", "energy_above_hull_meV_per_atom": 0, "magnetic_order": "none"}, "notes_on_the_results": {"notes": ["Within 1.5 eV of the Fermi level the density of states, per eV and atom and averaged over about 0.1 eV, is highest (3.01) at −1.40 eV. Within 1.5 eV of the Fermi level it is lowest (0.21) at −0.05 eV."]}, "run_times": {"this_property": ["Our DFT code, r²SCAN single point with density of states (16 atoms, 300 k-points, 1,620-point k-mesh for the density of states): 59 s on 16 vCPUs (Intel Xeon)."]}}